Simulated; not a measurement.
{"formula": "ZnSnP2", "space_group": "P-4m2", "property": "infrared spectrum", "method": {"name": "r²SCAN, from the harmonic vibrations at Γ and the Born charges", "program": "dft", "known_error": "In our tests of r²SCAN on 200 measured infrared and Raman lines of 41 crystals, half of the frequencies were within 1.6% and nine in ten within 7%, soft ones worst, but no intensity was compared with a measurement."}, "notes": ["By symmetry, the optical modes are A1, seen in Raman spectra alone; and 2B2 + 3E, seen in both Raman and infrared spectra.", "Only a few kinds of bond are examined in naming a mode's motion, so it may also stretch others.", "The lines are at their harmonic, transverse frequencies. Stability away from Γ wasn't calculated. Intensities are areas, averaged over directions and for a mole of the formula as it's written. A relative one has the largest as 100, and is null where symmetry forbids the line. Brackets give the direction of the field that is absorbed. Only the main shares of the kinetic energy are given.", "The values leave out spin–orbit coupling."], "values": {"infrared_active_lines": 5, "strongest_line_cm-1": 313, "its_intensity_km_per_mol": 527, "total_intensity_km_per_mol": 1167, "highest_polar_longitudinal_frequency_cm-1": 352, "lines": [{"frequency_cm-1": 85, "symmetry": "E (⊥ c)", "relative_intensity": 0, "raman_active": true, "kinetic_energy": "Zn 48%, Sn 34%, P 18%"}, {"frequency_cm-1": 194, "symmetry": "B2 (∥ c)", "relative_intensity": 4, "raman_active": true, "kinetic_energy": "Zn 71%, Sn 28%"}, {"frequency_cm-1": 313, "symmetry": "E (⊥ c)", "relative_intensity": 100, "raman_active": true, "kinetic_energy": "P 73%, Zn 25%", "motion": "stretches Zn–P"}, {"frequency_cm-1": 325, "symmetry": "B2 (∥ c)", "relative_intensity": 67, "raman_active": true, "kinetic_energy": "P 73%, Sn 24%", "motion": "stretches Sn–P"}, {"frequency_cm-1": 329, "symmetry": "E (⊥ c)", "relative_intensity": 51, "raman_active": true, "kinetic_energy": "P 85%", "motion": "stretches Sn–P"}, {"frequency_cm-1": 336, "symmetry": "A1", "relative_intensity": null, "raman_active": true, "kinetic_energy": "P 100%", "motion": "stretches Sn–P and Zn–P"}]}, "structure": {"cell": {"a": 4.004, "c": 5.634}, "sites": [["Zn", "1a", 0, 0, 0], ["Sn", "1c", 0.5, 0.5, 0.5], ["P", "2g", 0, 0.5, 0.2269]], "relaxed_in": "r²SCAN", "starting_structure": "a calculated one from the Alexandria database"}, "ground_state": {"method": "r²SCAN", "program": "dft", "energy_above_hull_meV_per_atom": 0, "magnetic_order": "none"}, "notes_on_the_results": {"notes": ["The Born charges, as means over directions and each element's atoms, are 1.68 for Zn, 2.60 for Sn and −2.14 for P.", "The remaining notes are on the crystal's structure and ground state.", "At its size, the gap in r²SCAN is typically 20 to 40% too narrow, by our tests, and can be under half the real one."]}, "run_times": {"this_property": ["r²SCAN DFPT Γ-point phonons, permittivity and Born charges with their ground state (4 atoms, 256 k-points, further k-points of its own for the field's response): 64 s on 4 vCPUs (AMD EPYC)."]}}